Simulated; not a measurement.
{"formula": "ZrRuIrAl", "space_group": "F-43m", "property": "spin–orbit splittings at the band edges", "method": {"name": "r²SCAN with spin–orbit coupling", "program": "dft", "known_error": "In our tests on 11 semiconductors with no atom heavier than tellurium, r²SCAN's split-off energies were typically 5% under the measured ones (in Carrier and Wei, arXiv:cond-mat/0403409), while its gaps are usually too narrow, and its spin splittings have had only one test against measurement (Sakano et al., arXiv:1205.3005)."}, "notes": ["The bands, and so the gap, were made self-consistent with spin–orbit coupling, with no atom moved.", "Coordinates of k are in the reciprocal axes of the conventional cell.", "The remaining notes are on the crystal's structure and ground state.", "In an intermetallic compound, boride, carbide or silicide of a transition metal, the gap in r²SCAN can be too wide as well as too narrow."], "structure": {"cell": {"a": 6.282}, "sites": [["Zr", "4a", 0, 0, 0], ["Ru", "4c", 0.25, 0.25, 0.25], ["Ir", "4d", 0.75, 0.75, 0.75], ["Al", "4b", 0.5, 0.5, 0.5]], "relaxed_in": "r²SCAN", "starting_structure": "a calculated one from the Open Quantum Materials Database"}, "values": {"r²SCAN_gap_without_the_coupling_eV": 0.24, "r²SCAN_gap_with_the_coupling_eV": 0.17, "valence_top_at": "near k = (0.03, 0.01, 0)", "conduction_bottom_at": "near k = (0.8, 0, 0)", "valence_split_off_energy_eV": 0.26, "valence_spin_splitting_meV": 27, "conduction_spin_splitting_meV": 2}, "ground_state": {"method": "r²SCAN", "program": "dft", "energy_above_hull_meV_per_atom": 0, "magnetic_order": "none"}, "notes_on_the_results": {"notes": ["Without the coupling, the valence edge at Γ is a threefold level. With it, the edge there is fourfold, counting spins, and a twofold level lies 260 meV lower, which is the split-off energy.", "Without the coupling, the conduction edge isn't a threefold level that lies clear of the other bands, so it gets no split-off energy.", "Spins at the valence edge: the band's two branches lie 27 meV apart. The edge lies 0.031 Å⁻¹ from Γ, where time reversal makes them meet, and 30 meV higher than the band there. That is more than the splitting, so the edge has been moved by something else, and no linear coefficient describes it.", "Spins at the conduction edge: the band's two branches lie 2.2 meV apart. The edge lies 0.198 Å⁻¹ from X, where time reversal makes them meet, and 4.6 meV lower than the band there. That is more than the splitting, so the edge has been moved by something else, and no linear coefficient describes it. Close to X the band's branches part by 2αk, with α of 0.43 eV Å across [1 0 0] and next to nothing along it, which doesn't count as the edge's."]}, "run_times": {"this_property": ["r²SCAN+SOC single point with band energies (4 atoms, 6×6×6 k-mesh, with a search for the band edges over many further k-points): 14 s on 4 vCPUs (AMD EPYC)."]}}